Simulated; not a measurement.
{"formula": "KEuGeS4", "space_group": "P2_1", "property": "the band gap in LAK, TASK, mTASK or HLE17, semilocal stand-ins for a hybrid", "method": {"name": "a meta-GGA made for gaps, starting from the crystal as relaxed in r²SCAN+rVV10", "program": "VASP 6.6.1", "settings": {"functional": "mTASK"}, "run_in": "mTASK", "in_general": "Each meta-GGA is self-consistent on the ground state's structure and magnetic order, without spin–orbit coupling. Against measured gaps, our mean signed errors for s–p semiconductors and for insulators over 4.5 eV were: TASK +0.1 and −0.5 eV, mTASK +0.4 and +0.5, LAK −0.2 and −2.4, HLE17 −0.3 and −1.7, and r²SCAN −0.6 and −2.5. All were low for oxides with empty d shells, and TASK averaged −0.7 in oxides and fluorides. VASP gives the levels, and our own scripts find the band edges. Any check in GPAW calls Libxc through a wrapper of our own for LAK and HLE17, and makes some of its PAW files afresh.", "caveats": ["In an insulator, potentials of this kind put the f levels of Eu too near the Fermi level. So a real gap that involves them usually comes out too small, and is often missing where the shell holds electrons.", "The ground state's runs didn't search the filling of the open d or f shell, so a state of lower energy, perhaps with a gap, may have been missed."]}, "notes": ["In an insulator, potentials of this kind put the f levels of Eu too near the Fermi level. So a real gap that involves them usually comes out too small, and is often missing where the shell holds electrons."], "values": {"band_gap_in_mTASK_in_eV": 0, "excess_of_the_least_direct_gap_over_the_band_gap_in_mTASK_in_eV": null}, "structure": {"cell": {"a": 6.617, "b": 6.665, "c": 8.522, "beta": 107.71}, "sites": [["K", "2a", 0.2359, 0, 0.4363], ["Eu", "2a", 0.2657, 0.9743, 0.9426], ["Ge", "2a", 0.2807, 0.5188, 0.1831], ["S", "2a", 0.0742, 0.5726, 0.9283], ["S", "2a", 0.0844, 0.5243, 0.3478], ["S", "2a", 0.4739, 0.2568, 0.7704], ["S", "2a", 0.4786, 0.246, 0.212]], "relaxed_in": "r²SCAN+rVV10", "starting_structure": "a measured one from the Crystallography Open Database"}, "notes_on_the_results": {"notes": ["Band gap in mTASK, by VASP, on the structure and in the magnetic order that r²SCAN+rVV10 gave: none, as the valence and conduction bands overlap, by at least 0.14 eV. It is a half-metal, with a gap of 4.17 eV in the minority spin. It keeps the ground state's symmetry and order of moments, so a gapped state with the orbitals or the charges ordered otherwise would be missed.", "Band gap in r²SCAN+rVV10 itself, by our DFT code in the ground state: none, as the valence and conduction bands overlap, by at least 0.07 eV.", "Moments within atomic spheres in mTASK: Eu 6.45 μB (r²SCAN+rVV10 has 6.35)."]}, "run_times": {"this_calculation": ["VASP, mTASK ground state and band-edge search, including its r²SCAN start (14 atoms, 72 k-points, spin-polarised): 93 min on 16 vCPUs (Intel Xeon)."]}}